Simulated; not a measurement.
{"formula": "V3CrIn2C2", "space_group": "P3m1", "property": "Bader charges", "method": {"name": "r²SCAN, with Bader's analysis of the density", "program": "our DFT code", "known_error": "In our tests on over 100 crystals, our DFT code's and VASP's mean charges of an element differed by 0.01 e in the median, and by about 0.3 e at most, in perchlorates, where our DFT code's match a calculation with all the electrons."}, "notes": ["Sites are numbered by element in the order of the structure's list, and are given only where an element's atoms differ by 0.05 e or more.", "A Bader charge is not an oxidation state: in a salt it's usually smaller, and in an alloy it also counts how the atoms share the space.", "Our own script averages the atoms' charges, and gives any maximum of the density on a bond between two like atoms of a non-metal or metalloid to those atoms.", "Electrons between the atoms, as in an electride, count as an atom's unless the density has a maximum there.", "The remaining notes are on the crystal's structure and ground state.", "r²SCAN puts the magnetic metals Cr, Fe and Co too low in energy beside many of their compounds, so one that has been made can seem unstable, most of all where that element is among its competing phases.", "r²SCAN can give a metal moments that are too large, or that the real one lacks, and can choose the wrong order."], "caution": "The crystal's structure or ground state is in some doubt; see the notes after the results.", "values": {"mean_charges_e": {"V": 1.2, "Cr": 1.01, "In": -0.5, "C": -1.8}, "charges_of_unlike_sites_e": {"In1": -0.45, "In2": -0.55, "C1": -1.87, "C2": -1.74}, "mean_basin_volumes_Å3": {"V": 10.1, "Cr": 10.3, "In": 22.1, "C": 11.2}}, "structure": {"cell": {"a": 3.038, "c": 13.421}, "sites": [["V", "1a", 0, 0, 0], ["V", "1a", 0, 0, 0.3467], ["V", "1b", "1/3", "2/3", 0.5007], ["Cr", "1b", "1/3", "2/3", 0.8499], ["In", "1a", 0, 0, 0.6748], ["In", "1b", "1/3", "2/3", 0.1736], ["C", "1c", "2/3", "1/3", 0.424], ["C", "1c", "2/3", "1/3", 0.9203]], "relaxed_in": "r²SCAN", "starting_structure": "a calculated one from the Open Quantum Materials Database"}, "ground_state": {"method": "r²SCAN", "program": "our DFT code", "energy_above_hull_meV_per_atom": 65, "magnetic_order": "antiferromagnetic", "kind_of_order_is_decided_in_this_method": false}, "notes_on_the_results": {"notes": ["The remaining notes are on the crystal's structure and ground state.", "The magnetic order is undecided, since the lowest states are too close to rank with confidence."]}, "run_times": {"this_property": ["Our DFT code, r²SCAN single point with Bader charges (16 atoms, 512 k-points, spin-polarised): 39 s on 16 vCPUs (AMD EPYC)."]}}